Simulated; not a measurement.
{"formula": "Y6AuZn2", "space_group": "Immm", "property": "plasma frequency and Fermi velocity", "method": {"name": "r²SCAN", "program": "The DFT code and BoltzTraP2 26.3.1", "known_error": "In our tests on 28 metals, its plasma frequencies missed the measured ones by 13% in the median and were mostly too high, most of all in the magnets Fe and FeSn, at 1.7 and 2.6 times the measured."}, "notes": ["BoltzTraP2 interpolated the bands from 591 irreducible k-points. The sums over the Fermi surface are at 300 K, without spin–orbit coupling. The plasma frequency is Drude's, unscreened. All electrons are taken to have one mean free path λ, which isn't calculated. Correlations that make electrons heavier are left out."], "values": {"plasma_frequency_eV": 1.57, "rms_fermi_velocity_1e5_m_per_s": 1.69, "resistivity_times_mean_free_path_1e-16_ohm_m2": 36.8, "lowest_plasma_frequency_eV": 1.43, "highest_plasma_frequency_eV": 1.77, "resistivity_times_mean_free_path_along_best_axis_1e-16_ohm_m2": 30.5, "resistivity_times_mean_free_path_along_worst_axis_1e-16_ohm_m2": 41.3}, "structure": {"cell": {"a": 9.724, "b": 9.869, "c": 9.877}, "sites": [["Y", "8l", 0, 0.3253, 0.2868], ["Y", "8m", 0.176, 0, 0.2663], ["Y", "8n", 0.1931, 0.2503, 0], ["Au", "2a", 0, 0, 0], ["Au", "2d", 0.5, 0, 0.5], ["Zn", "4e", 0.3643, 0, 0], ["Zn", "4h", 0, 0.1249, 0.5]], "relaxed_in": "r²SCAN", "starting_structure": "a calculated one from the Alexandria database"}, "ground_state": {"method": "r²SCAN", "program": "dft", "energy_above_hull_meV_per_atom": 69, "magnetic_order": "none"}, "notes_on_the_results": {"notes": ["The plasma frequency is 1.77 eV along b, 1.48 along a and 1.43 along c, with a root mean square of 1.57. On their own k-mesh, these sums have 0.87 states per eV and atom at the Fermi level.", "The resistivity times λ is 30.5 × 10⁻¹⁶ Ω m² along b, 40.9 along a and 41.3 along c, with a harmonic mean of 36.8."]}, "run_times": {"this_property": ["r²SCAN single point with band energies, 7 runs (18 atoms, 96 k-points): from 19 s (bands at 38 k-points) to 79 s (bands at 591 k-points) on 16 vCPUs (Intel Xeon), summing to 6.3 min.", "BoltzTraP2, band interpolation and Boltzmann transport, 4 runs (18 atoms, 11 bands): from 2 s (38 irreducible k-points) to 4 s (591 irreducible k-points) on 4 vCPUs (Intel Xeon), summing to 12 s.", "Together these used 1.7 vCPU-hours."]}}